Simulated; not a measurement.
{"formula": "Li4IrTcO6", "space_group": "C2", "property": "electric field gradients and quadrupole couplings", "method": {"name": "r²SCAN", "program": "dft", "known_error": "These runs use the DFT code's usual PAW data, as the ground state did."}, "notes": ["The gradients are for atoms at rest. Vzz is the tensor's principal value of largest size. A coupling is the size of eQVzz/h, for the isotope's tabulated quadrupole moment Q (Stone, IAEA, INDC(NDS)-0833, 2021). A site's number counts its element's sites in the structure's order.", "Spin–orbit coupling is left out, which can move the gradients at and beside Ir. In our tests it moved some heavy elements' by next to nothing, and Bi's in Bi₂Se₃ by over half.", "The gradients are those of the magnetic state, whose order, uneven filling of the orbitals or slight distortion can give a site a gradient or an asymmetry that the structure's symmetry forbids. Where it makes a site's atoms differ, the largest is given. An NQR line leaves out the hyperfine field of that order, which would split it.", "The remaining notes are on the crystal's structure and ground state.", "r²SCAN can choose the wrong magnetic order, or give one to a crystal that really has none."], "caution": "Some of these results are doubtful; see the notes after them.", "values": {"sites": {"Li1": {"Vzz_1e21_V_per_m2": -0.1, "asymmetry": 0.0, "isotope": "7Li", "quadrupole_coupling_size_MHz": 0.096, "highest_NQR_line_MHz": 0.048}, "Li2": {"Vzz_1e21_V_per_m2": 0.088, "asymmetry": 0.01, "isotope": "7Li", "quadrupole_coupling_size_MHz": 0.085, "highest_NQR_line_MHz": 0.042}, "Li3": {"Vzz_1e21_V_per_m2": 0.08, "asymmetry": 0.28, "isotope": "7Li", "quadrupole_coupling_size_MHz": 0.077, "highest_NQR_line_MHz": 0.039}, "Li4": {"Vzz_1e21_V_per_m2": 0.142, "asymmetry": 0.49, "isotope": "7Li", "quadrupole_coupling_size_MHz": 0.137, "highest_NQR_line_MHz": 0.071}, "Ir": {"Vzz_1e21_V_per_m2": -26.7, "asymmetry": 0.22, "Vzz_axis": "towards a neighbouring O", "isotope": "191Ir", "quadrupole_coupling_size_MHz": 527, "highest_NQR_line_MHz": 265}, "Tc": {"Vzz_1e21_V_per_m2": 6.06, "asymmetry": 0.93, "isotope": "99Tc", "quadrupole_coupling_size_MHz": 18.9, "highest_NQR_line_MHz": 2.92}, "O1": {"Vzz_1e21_V_per_m2": -7.96, "asymmetry": 0.94, "isotope": "17O", "quadrupole_coupling_size_MHz": 4.93, "highest_NQR_line_MHz": 1.32}, "O2": {"Vzz_1e21_V_per_m2": -9.0, "asymmetry": 0.73, "isotope": "17O", "quadrupole_coupling_size_MHz": 5.57, "highest_NQR_line_MHz": 1.54}, "O3": {"Vzz_1e21_V_per_m2": 7.63, "asymmetry": 0.78, "isotope": "17O", "quadrupole_coupling_size_MHz": 4.72, "highest_NQR_line_MHz": 1.3}}}, "structure": {"cell": {"a": 5.195, "b": 8.422, "c": 5.207, "beta": 110.11}, "sites": [["Li", "2a", 0, 0, 0], ["Li", "2a", 0, 0.3278, 0], ["Li", "2a", 0, 0.656, 0], ["Li", "2b", 0, 0.4967, 0.5], ["Ir", "2b", 0, 0.149, 0.5], ["Tc", "2b", 0, 0.8432, 0.5], ["O", "4c", 0.241, 0.6685, 0.7242], ["O", "4c", 0.2468, 0.4915, 0.2367], ["O", "4c", 0.2496, 0.3216, 0.7228]], "relaxed_in": "r²SCAN", "starting_structure": "a calculated one from the Open Quantum Materials Database"}, "ground_state": {"method": "r²SCAN", "program": "dft", "energy_above_hull_meV_per_atom": 9, "magnetic_order": "ferromagnetic", "kind_of_order_is_decided_in_this_method": false}, "notes_on_the_results": {"notes": ["By Löwdin's projections in the DFT code, Ir's d orbitals hold 7.18 electrons, and dxy + dx²−y² − (dxz + dyz)/2 − dz² is −0.40, with z along the axis of Vzz. These counts move charge from anions to cations, so they compare only between sites with like neighbours, and to about 0.03 electron. A positive imbalance makes Vzz more positive, but uneven p orbitals, which aren't counted, often outweigh it.", "The gradient at Ir is less sure than the known error says.", "Where the asymmetry is near 1, Vzz's sign and axis say little.", "The remaining notes are on the crystal's structure and ground state.", "The magnetic order is undecided, since the lowest states are too close to rank with confidence.", "The gap depends on the order: in r²SCAN and on the same k-points, another state, with opposed spins and no net moment, has a gap that is 0.14 eV wider.", "Without a U, the gap in r²SCAN of a compound with moments on an open d shell can be several times too narrow."]}, "run_times": {"this_property": ["r²SCAN single point with electric field gradients (12 atoms, 392 k-points, spin-polarised): 70 s on 4 vCPUs (Intel Xeon).", "r²SCAN single point (12 atoms, 392 k-points, spin-polarised): 33 s on 16 vCPUs (Intel Xeon).", "Together these used 13 vCPU-minutes."]}}